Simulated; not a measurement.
{"formula": "Cu3TaSe2S2", "space_group": "Cmm2", "property": "spontaneous polarisation and its reversal", "method": {"name": "r²SCAN, with a search for a non-polar structure from which the Berry phase could be followed, at 0 K", "program": "The DFT code, with our own scripts for that search", "known_error": "The error of these figures isn't known, since our tests against measurement counted no such run."}, "notes": ["Of four far references that were found, DFT was given only the two that a learned potential, PET-OMat, chose after relaxing each itself. No value here is the potential's.", "References were sought only in the crystal's primitive cell. An antipolar order that needs a larger cell wasn't tried, and could lie far lower, even below the crystal.", "The search can miss a real ferroelectric, as in our tests it did NaNO₂, which reverses by turning its groups.", "The values leave out spin–orbit coupling.", "The remaining notes are on the crystal's structure and ground state.", "r²SCAN puts Cu's and Ag's filled d levels too high, so such a compound's gap is typically 0.6 to 1.1 eV too narrow, and can close."], "caution": "Some of these results are doubtful; see the notes after them.", "structure": {"cell": {"a": 7.772, "b": 8.015, "c": 5.574}, "sites": [["Cu", "2a", 0, 0, 0], ["Cu", "4c", 0.25, 0.25, 0.4826], ["Ta", "2a", 0, 0, 0.4961], ["Se", "4d", 0.258, 0, 0.7446], ["S", "4e", 0, 0.2335, 0.2534]], "relaxed_in": "r²SCAN", "starting_structure": "a calculated one from the Materials Project"}, "values": {"spontaneous_polarisation_μC_per_cm2": null, "switching_barrier_upper_bound_meV_per_atom": null, "polar_well_depth_upper_bound_meV_per_atom": null, "ideal_switching_field_upper_bound_MV_per_cm": null}, "ground_state": {"method": "r²SCAN", "program": "dft", "energy_above_hull_meV_per_atom": 0, "magnetic_order": "none"}, "notes_on_the_results": {"notes": ["This run failed a check, so its figures are only in these notes, as calculated, and aren't given as values. The non-polar structure that was found is so distant that, without a firm path to it, it says little of the polar well.", "No polarisation or barrier is given. The reference is a non-polar structure halfway to the reversed crystal, but it has no gap, or one under 0.15 eV, in r²SCAN (whose gaps are usually too narrow). Each atom is taken straight to a nearby place of its kind in the reversed copy, so routes on which a group turns far, and most on which layers slide, aren't tried.", "Relaxed with its symmetry held, the reference has space group Cmmm, and came out 718 meV per atom above the crystal.", "With its own axes and origin, it has a = 8.945 Å, b = 10.045 Å and c = 5.039 Å, with Cu at 2a (0, 0, 0), Cu at 4f (0.25, 0.25, 0.5), Ta at 2d (0, 0, 0.5), Se at 4h (0.2783, 0, 0.5) and S at 4j (0, 0.2359, 0.5).", "Another reference, in space group Cmmm, lies 733 meV per atom above the crystal. It gives no polarisation, since it has no gap, or one under 0.15 eV, in r²SCAN (whose gaps are usually too narrow).", "The reference lies so high that it says little of how firmly the crystal is polar, and no depth is given for the polar well.", "The search found only far references, which take a large shear, or a shift of over 1.2 Å for some atom or 0.56 Å as a root mean square. A real crystal may well not switch by so long a route."]}, "run_times": {"this_property": ["The learned potential PET-OMat, screening of polarisation-switching paths (8 atoms, 4 paths): 18 s on 4 vCPUs (Intel Xeon).", "r²SCAN relaxation, 2 runs (8 atoms, 48 k-points): 15 s (10 steps) and 24 s (9 steps) on 4 vCPUs (Intel Xeon).", "r²SCAN relaxation, 3 runs (8 atoms): from 10 s (384 k-points, 5 steps) to 12 s (250 k-points, 6 steps) on 16 vCPUs (AMD EPYC), summing to 34 s.", "r²SCAN single point, 2 runs (8 atoms): 32 s (384 k-points) and 33 s (600 k-points) on 4 vCPUs (Intel Xeon).", "Together these used 17 vCPU-minutes."]}}